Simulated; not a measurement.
{"formula": "C32H30Si2", "space_group": "P-1", "property": "relaxed structure and formation energy", "method": {"name": "r²SCAN+rVV10", "program": "dft", "known_error": "On molecular and organic crystals with hydrogen in our tests, none with a Hubbard U, it put 14 formation energies 0.1 eV per atom below their measured enthalpies, and made volumes 5% too small, on average. Its competing phases and elements may have used any of our builds. Put on one zero, their energies agreed within 0.13 meV per atom in nine of ten, but about one magnetic run in fifty ended in another state."}, "notes": ["The hull is built from a list of measured and predicted phases of these elements, in the same method. Most of those were relaxed by a learned potential and then loosely by DFT, which in a few left the potential's cell as it was.", "The formation energy leaves out zero-point energy, which matters with so much hydrogen.", "The cohesive energy is relative to free atoms, and not to free molecules.", "An organic compound can lie far above the hull and still keep, since its bonds change only over high barriers.", "The groups are judged by their atoms' distances, and leave out bonds to metals.", "A label such as C1 counts that element's sites, in the structure's order.", "The formation energy is relative to diamond Si, graphite and H₂ molecules.", "Our list of phases has no other structure of this formula, so none was compared."], "caution": "Some of these results are doubtful; see the notes after them.", "values": {"formation_energy_eV_per_atom": -0.001, "energy_above_hull_meV_per_atom": 170, "cohesive_energy_eV_per_atom": 5.1, "band_gap_eV": 0.55, "gap_is_direct": false, "least_direct_gap_eV": 0.65, "density_g_per_cm3": 1.26, "volume_Å3_per_atom": 9.72, "magnetic_order": "none", "covalent_groups_of_non_metals_per_formula_unit": {"C32H30Si2": 1}, "dimensions_of_bonding": 0, "is_polar": false, "nearest_neighbours_Å": {"C–H": 1.08, "C–C": 1.22, "Si–C": 1.83}, "neighbours": {"Si": "4 C (1 at 1.83 and 3 at 1.87 Å) [SiC₄ tetrahedron]", "C1": "2 C at 1.22 and 1.41 Å (176° apart)", "C2, C4, C5, C15 and C16": "3 C at 1.39 to 1.45 Å", "C3": "1 C at 1.22 Å and 1 Si at 1.83 Å (C–C–Si 168°)", "C6, C9 and C10": "3 H at 1.09 Å and 1 Si at 1.87 Å", "C7, C8, C11, C12, C13 and C14": "1 H at 1.08 Å and 2 C at 1.36 to 1.42 Å (C–C–C 120 to 122°)", "H1, H2, H3, H4, H5, H6, H7, H8, H9, H10, H11, H12, H13, H14 and H15": "1 C at 1.08 to 1.09 Å"}, "lowest_mixture_of_other_formulas": [{"formula": "CH4", "space_group": "I-43m", "share_of_atoms": 0.586, "formation_energy_eV_per_atom": -0.258, "structure_is_from": "the Materials Project"}, {"formula": "C", "share_of_atoms": 0.352}, {"formula": "SiC", "space_group": "P6_3mc", "share_of_atoms": 0.062, "formation_energy_eV_per_atom": -0.324, "structure_is_from": "the Materials Project"}], "energy_above_that_mixture_meV_per_atom": 170}, "measured": ["Measured at 145 K: a = 5.833 Å, b = 10.146 Å, c = 11.642 Å, α = 76.25°, β = 76.93° and γ = 84.99° (Anthony et al., Organic Letters, 2002; COD 1507425). The relaxed volume is 4.5% smaller. In the measured cell, the relaxed fractional coordinates put every atom but H within 0.13 Å of its measured place, and every H within 0.28 Å. A measured place of H is often rough, above all where it was found with X-rays, which hardly see H and put it too near the atom that it is bonded to.", "Measured: volume 10.18 Å³/atom (145 K, diffraction)."], "structure": {"cell": {"a": 5.713, "b": 9.957, "c": 11.583, "alpha": 75.75, "beta": 77.11, "gamma": 85.03}, "sites": [["Si", "2i", 0.1021, 0.2656, 0.3818], ["C", "2i", 0.0034, 0.86, 0.8143], ["C", "2i", 0.005, 0.9293, 0.9064], ["C", "2i", 0.0132, 0.1961, 0.266], ["C", "2i", 0.1618, 0.9581, 0.081], ["C", "2i", 0.1673, 0.8865, 0.986], ["C", "2i", 0.1646, 0.671, 0.5177], ["C", "2i", 0.1812, 0.4171, 0.881], ["C", "2i", 0.1853, 0.3452, 0.7885], ["C", "2i", 0.2658, 0.1227, 0.4728], ["C", "2i", 0.3186, 0.4063, 0.3039], ["C", "2i", 0.3234, 0.9143, 0.159], ["C", "2i", 0.3332, 0.7756, 0.9749], ["C", "2i", 0.3353, 0.378, 0.9588], ["C", "2i", 0.3449, 0.2374, 0.7754], ["C", "2i", 0.4874, 0.8049, 0.1472], ["C", "2i", 0.4931, 0.7333, 0.0523], ["H", "2i", 0.0548, 0.5038, 0.8891], ["H", "2i", 0.0566, 0.3748, 0.7299], ["H", "2i", 0.1063, 0.6342, 0.4474], ["H", "2i", 0.1503, 0.0413, 0.5335], ["H", "2i", 0.2582, 0.4838, 0.231], ["H", "2i", 0.2634, 0.586, 0.5678], ["H", "2i", 0.2884, 0.7545, 0.4714], ["H", "2i", 0.321, 0.9688, 0.2296], ["H", "2i", 0.3554, 0.1661, 0.5288], ["H", "2i", 0.3536, 0.4603, 0.3695], ["H", "2i", 0.3361, 0.722, 0.9036], ["H", "2i", 0.3307, 0.4309, 0.0307], ["H", "2i", 0.344, 0.1796, 0.7074], ["H", "2i", 0.4063, 0.0756, 0.4127], ["H", "2i", 0.4903, 0.3617, 0.2642]], "relaxed_in": "r²SCAN+rVV10", "before_relaxation": {"source": "a measured one from the Crystallography Open Database", "space_group": "P-1", "cell": {"a": 5.833, "b": 10.146, "c": 11.642, "alpha": 76.25, "beta": 76.93, "gamma": 84.99}, "sites": [["Si", "2i", 0.0985, 0.2649, 0.381], ["C", "2i", 0.0016, 0.8597, 0.8145], ["C", "2i", 0.004, 0.9293, 0.9075], ["C", "2i", 0.017, 0.1947, 0.2645], ["C", "2i", 0.1594, 0.9598, 0.0796], ["C", "2i", 0.1638, 0.8884, 0.9857], ["C", "2i", 0.1683, 0.6757, 0.5215], ["C", "2i", 0.1943, 0.4071, 0.8837], ["C", "2i", 0.1984, 0.3355, 0.7919], ["C", "2i", 0.2599, 0.1274, 0.4709], ["C", "2i", 0.3009, 0.4054, 0.3048], ["C", "2i", 0.3194, 0.9179, 0.1565], ["C", "2i", 0.3283, 0.7791, 0.9749], ["C", "2i", 0.3447, 0.371, 0.9597], ["C", "2i", 0.3553, 0.2306, 0.7781], ["C", "2i", 0.4798, 0.8102, 0.1447], ["C", "2i", 0.4854, 0.7389, 0.051], ["H", "2i", 0.0847, 0.481, 0.8917], ["H", "2i", 0.0903, 0.3614, 0.7398], ["H", "2i", 0.1227, 0.6416, 0.4581], ["H", "2i", 0.1528, 0.0541, 0.515], ["H", "2i", 0.2292, 0.4706, 0.2451], ["H", "2i", 0.2495, 0.6027, 0.5707], ["H", "2i", 0.2739, 0.7514, 0.4841], ["H", "2i", 0.3175, 0.9647, 0.2183], ["H", "2i", 0.3207, 0.1636, 0.5286], ["H", "2i", 0.3309, 0.451, 0.365], ["H", "2i", 0.3313, 0.7314, 0.9135], ["H", "2i", 0.3378, 0.4192, 0.0211], ["H", "2i", 0.3557, 0.1837, 0.7165], ["H", "2i", 0.3914, 0.0918, 0.4165], ["H", "2i", 0.4499, 0.3687, 0.2639]]}}, "notes_on_the_results": {"notes": ["DFT reaches this structure both by itself and after a learned potential has taken the relaxation's first steps. No distortion of lower symmetry was looked for, except any that an order of spins or orbitals brings, so the crystal may be unstable against one.", "With a gap as narrow as this crystal's, r²SCAN+rVV10 can put the wrong valley lowest, as it does in Ge.", "The strongest bonds, judged by their lengths, form separate Si₂C₃₂H₃₀ groups, and the shortest contact between those is H–H at 2.09 Å. Between atoms other than H it is C–C at 3.42 Å.", "No moments survive from a start with parallel spins.", "The band gap is indirect, from Γ to the zone-boundary point k = (0.5, 0, 0). The least direct gap lies at the zone-boundary point k = (0.5, 0, 0). Here k is in the reciprocal axes of the conventional cell.", "In our tests on crystals of molecules, so narrow a gap in r²SCAN+rVV10 was typically 25 to 40% narrower than HSE06's, which may itself be too narrow."]}, "run_times": {"relaxation_and_ground_state": ["The learned potential PET-MAD, first guess at the structure, which DFT may not use (64 atoms): 63 s on 4 vCPUs (AMD EPYC).", "r²SCAN+rVV10 single point, 2 runs (64 atoms, 16 k-points, spin-polarised): 16 to 20 s each on 16 vCPUs (Intel Xeon).", "r²SCAN+rVV10 relaxation, 4 runs (64 atoms): from 18 s (36 k-points, 2 steps) to 55 s (30 k-points, 14 steps) on 16 vCPUs (Intel Xeon), summing to 2.3 min.", "r²SCAN+rVV10 single point with band energies, 2 runs (64 atoms, 54 k-points): 25 s (bands at 46 k-points) and 46 s (bands at 128 k-points) on 16 vCPUs (Intel Xeon).", "Together these used 70 vCPU-minutes."]}}